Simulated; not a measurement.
{"property": "capture of carriers at a defect's level", "host": "α-quartz SiO₂", "formula": "SiO2", "space_group": "P3_221", "defect": "S on a site of O next to a vacancy of Si", "symbol": "S_O–v_Si", "level": "(-2/-3)", "method": "Every value is calculated by DFT, and not measured, in our plane-wave PAW DFT code. Each is under its method's name: the screened hybrid HSE06; DD-r²SCAN, which is r²SCAN with a share of 1/ε∞ = 0.417 of unscreened exact exchange; the middle-range hybrid HISS; or plain r²SCAN, whose gap is too narrow. The cell has 144 sites, on r²SCAN's lattice, with one mean-value k-point and smooth cutoffs centred on 510 eV (HSE06 and HISS) and 540 eV (DD-r²SCAN and r²SCAN). Each charge's start came from a search of many sites, shapes and spins in r²SCAN and HSE06, on an earlier build. HSE06 relaxed those starts. To find two states that a downhill path joins, one charge's structure is then given the other charge and relaxed. Each method relaxed both states at those spins, and followed each along the line through the minima, with closed shells kept unpolarised. Lower electronic states were searched for at both minima's structures, and not at the other points. The points take a looser SCF tolerance than the default, which moved a test's energy by under 0.2 meV. Where the carrier leaves its orbital on the defect, the difference of the two curves is extended as a straight line. Levels have Kumagai and Oba's correction (Phys. Rev. B 89, 195205), and count from that method's own band edges. The ions beyond the cell are added, as a second vibration that a point charge displaces, to the relaxation energies, Huang–Rhys factors, light, barriers and cross-sections. Cross-sections follow Alkauskas, Yan and Van de Walle (Phys. Rev. B 90, 075202), on each method's anharmonic curves. All take HSE06's electron–phonon coupling with the bands within 26 meV of the edge, uncorrected for the cell's charge, and a point charge's Sommerfeld factor at HSE06's harmonic mean mass. That analysis is by our own code. There is no spin–orbit coupling, dispersion term, vibrational entropy or narrowing of the gap by vibrations.", "lab_check": {"result": "This kind missed most of the marks that were set before it was compared with measurements. Only its levels passed. The figures are HSE06's, mostly for Si, Ge and GaN, and no gate oxide or silicon nitride was checked.", "levels": "Passed in HSE06 and DD-r²SCAN, and missed in the other two. 55 of 57 were found, and missed by 0.13 eV on average (10% of the gap), and by up to 0.67. DD-r²SCAN's missed by 0.13, HISS's by 0.18 and r²SCAN's by 0.28. Differences within a host missed by 0.14 eV, which is 90% of their mean size, though those over 0.2 eV had the right sign in 93% of pairs. The only three in oxides (Ga₂O₃ and ZnO) were all about 0.4 eV too shallow (34 to 71% of their depth). HSE06's gaps of GaN and AlN are 8% too narrow, and the other hybrids' 5 to 16% too wide. Oxides' gaps may be further off.", "relaxation_energies": "Missed. 20 were too large by 0.17 eV on average (53% of the measured mean), as an offset and not a factor, and the other hybrids' were larger still. In GaN about 0.07 eV of that comes from how the measured ones are defined. Changes within a host were good to 28%, and those over 0.1 eV had the right sign in 96% of pairs. Ten phonon energies were 37% too low, largely as they leave out the ions beyond the cell.", "light": "Missed. All 16 energies were too low, by 0.45 eV on average (17%; DD-r²SCAN's missed by 12% and HISS's by 11%) and by up to 1.3 in ZnO, though changes over 0.2 eV within a host all had the right sign. Ten widths in GaN were within 11% on average, but their order was unreliable.", "cross_sections": "Missed badly. 30 of 44 got a value. The 16 that release under three times their relaxation energy were off by a median factor of 10, and by up to 10⁵. The other 14 were off by a median factor of about 6,000, and by up to 10¹⁰ or more, nearly all too low, as were all 7 at attractive centres.", "barriers": "Missed. The cross-sections' own had a value for only 11, which missed by 0.02 eV on average, or as much as their size. Of the 16 classical barriers on the curves, 8 were under 0.1 eV, and the rest were 0.12 to 2.3 eV. So a high barrier or a small cross-section here doesn't show that the real capture is slow."}, "known_error": "A random sample, of 69 levels of 25 defects, was repeated in HSE06 in a cell about twice as large, at one k-point. In gaps over 2 eV the levels moved by 0.3% of the gap on average, the relaxation energies by 1.5% of their mean and the barriers by 5% of theirs. In narrower gaps those were 1.3%, 7% and 27%, the last mostly in a few cases. Cross-sections typically moved under twofold, but at worst by over 10⁵ (in Ge). By the later, fuller set of those repeats, about one in nine distances between the minima, and one in seven Huang–Rhys factors, moved by 10% or more. Searching 26 crossings in all coordinates changed their barriers by about 20% of their mean, and lowered 5 by over 0.1 eV. In a small cell, VASP's HSE06 repeated 172 sums of the two relaxation energies to 0.3% of their mean in the wider gaps, and to 0.5% in the narrower. In one more it ended in another electronic state, and was 55% higher. A barrier that rests on an extended curve is rough. Searching 61 defects again, with three times the random moves, found a lower state at 7 of their 183 stable charges (4%).", "definitions": "Q is the mass-weighted distance along the straight line from the higher charge's minimum (x = 0) to the lower's (x = 1). A charge's relaxation energy is its energy at the other's structure above its own minimum. Its phonon energy is from the cell's curvature along Q about that minimum, and its Huang–Rhys factor counts the phonons in its relaxation. A barrier on the curves is the least classical energy at which the two states meet, with the carrier at its band's edge. Tunnelling or a crossing off the line can make a real activation energy far lower, and a repulsive centre's field adds to it. Marcus's is (released − λ)²/4λ, for the mean relaxation energy λ, where the two are within twofold. A capture is inverted if it releases more than the final charge's relaxation energy. Light's energies are vertical ones, between the level and that band's edge. They're given where they lie in the gap and both charges keep the carrier on the defect, and don't show that it glows. A width is at half height, for a Gaussian. It takes one vibration along the line for all those in the cell, and so is narrower than they would give wherever soft and stiff ones both take part. A cross-section is for direct capture by many phonons alone, into one final structure, and is the coefficient over √(3kT/m), with the density-of-states mass. It leaves out capture through excited or hydrogen-like states, other vibrations, Auger capture and light, so a real one can be far larger. The carrier is taken to be in its band, though many oxides trap holes by themselves. A host's atom between the sites, with an empty site beside it, has sometimes just swung aside by about 1 Å, with its bonds whole. A small v is a vacancy.", "notes_with_values_in_HSE06_unless_they_name_another_method": ["Some of these results are doubtful; see the notes after them."], "band_gap_eV": {"HSE06": 7.82, "DD-r²SCAN": 10.58, "HISS": 8.97, "r²SCAN": 6.61}, "level_above_valence_band_eV": {"HSE06": 6.78, "DD-r²SCAN": 8.53, "HISS": 7.64, "r²SCAN": 5.67}, "distance_between_the_minima_u½Å": {"HSE06": 5.04, "DD-r²SCAN": 5.35, "HISS": 5.33, "r²SCAN": 5.1}, "longest_move_of_an_atom_Å": {"HSE06": 0.51, "DD-r²SCAN": 0.52, "HISS": 0.51, "r²SCAN": 0.55}, "part_of_each_relaxation_energy_from_ions_beyond_the_cell_eV": 0.33, "states": [{"charge": -2, "net_spin_μB": 0, "structure_in_HSE06": "One O lies between the sites, with 2 Si at 1.60 to 1.84 Å. One S lies 0.87 Å from a 2-fold site of O, with 1 O at 1.68 Å and 1 Si at 2.18 Å. A 4-fold site of Si is empty, 2.87 Å from the O and 1.30 Å from the S. A 2-fold site of O is empty, 1.48 Å from the O and 2.13 Å from the S. The two empty sites are 1.61 Å apart. Those two atoms are 3.29 Å apart. Of the host's other atoms, these have drawn together: Si–Si from 3.06 to 2.48 Å.", "relaxation_energy_eV": {"HSE06": 2.53, "DD-r²SCAN": 2.97, "HISS": 2.93, "r²SCAN": 2.17}, "phonon_energy_meV": {"HSE06": 43, "DD-r²SCAN": 44, "HISS": 44, "r²SCAN": 42}, "Huang_Rhys_factor": {"HSE06": 54.0, "DD-r²SCAN": 62.0, "HISS": 61.0, "r²SCAN": 46.0}}, {"charge": -3, "net_spin_μB": 1, "structure_in_HSE06": "One O lies between the sites, with 2 Si at 1.60 to 1.81 Å. One S lies 0.62 Å from a 2-fold site of O, with 1 Si at 2.05 Å and 1 O at 2.33 Å. A 4-fold site of Si is empty, 2.88 Å from the O and 1.38 Å from the S. A 2-fold site of O is empty, 1.46 Å from the O and 2.22 Å from the S. The two empty sites are 1.61 Å apart. Those two atoms are 3.48 Å apart. Of the host's other atoms, these have drawn together: Si–Si from 3.06 to 2.48 Å.", "relaxation_energy_eV": {"HSE06": 2.43, "DD-r²SCAN": 2.65, "HISS": 2.61, "r²SCAN": 2.39}, "phonon_energy_meV": {"HSE06": 22, "DD-r²SCAN": 21, "HISS": 21, "r²SCAN": 21}, "Huang_Rhys_factor": {"HSE06": 98.0, "DD-r²SCAN": 110.0, "HISS": 110.0, "r²SCAN": 100.0}}], "electron_capture": {"reaction": "S_O–v_Si(-2) + e⁻ → S_O–v_Si(-3)", "centre": "repulsive", "energy_released_eV": {"HSE06": 1.04, "DD-r²SCAN": 2.05, "HISS": 1.33, "r²SCAN": 0.94}, "barrier_on_the_curves_eV": {"DD-r²SCAN": 0.05}, "Marcus's_barrier_eV": {"HSE06": 0.21, "DD-r²SCAN": 0.05, "HISS": 0.19, "r²SCAN": 0.2}, "absorbed_light_that_frees_the_carrier_eV": {"HSE06": 3.57, "DD-r²SCAN": 5.02, "HISS": 4.26, "r²SCAN": 3.11}, "doubts_on_the_cross_section": "A point charge overstates the repulsion of so heavy or weakly screened a carrier.", "direct_multiphonon_cross_section_at_300_K_cm²": {"HSE06": "under 1e-24", "DD-r²SCAN": 9.4e-24, "HISS": "under 1e-24", "r²SCAN": "under 1e-24"}, "in_HSE06": {"coupling_eV_per_u½Å": 0.011, "coupling_taken_at": "S_O–v_Si(-3)", "Sommerfeld_factor_at_300_K": 1.3e-08}}, "hole_capture": {"reaction": "S_O–v_Si(-3) + h⁺ → S_O–v_Si(-2)", "centre": "attractive", "energy_released_eV": {"HSE06": 6.78, "DD-r²SCAN": 8.53, "HISS": 7.64, "r²SCAN": 5.67}, "barrier_rests_on_an_extended_curve_in": "DD-r²SCAN and HISS", "barrier_on_the_curves_eV": {"HSE06": "not found, as the level stops moving", "DD-r²SCAN": "over 2.5", "HISS": "over 2.5", "r²SCAN": "not found, as the level stops moving"}, "Marcus's_barrier_eV": {"HSE06": 1.86, "DD-r²SCAN": "over 2.5", "HISS": 2.14, "r²SCAN": 1.25}, "emitted_light_eV": {"HSE06": 4.25, "DD-r²SCAN": 5.56, "HISS": 4.72, "r²SCAN": 3.49}, "its_width_at_0_K_eV": {"HSE06": 0.62, "DD-r²SCAN": 0.66, "HISS": 0.65, "r²SCAN": 0.57}, "doubts_on_the_cross_section": "An attractive centre often captures much faster through its hydrogen-like states.", "direct_multiphonon_cross_section_at_300_K_cm²": {"DD-r²SCAN": "under 1e-24", "HISS": "under 1e-24"}, "in_HSE06": {"coupling_eV_per_u½Å": 0.0036, "coupling_taken_at": "S_O–v_Si(-2)", "Sommerfeld_factor_at_300_K": 190.0}}, "agreement_between_methods": {"the_level_lies": {"in the gap's upper half": "HSE06, DD-r²SCAN, HISS and r²SCAN"}, "the_lower_barrier_on_the_curves_is": {"the electron's": "DD-r²SCAN and HISS"}, "the_electron's_capture_is": {"not inverted": "HSE06, DD-r²SCAN, HISS and r²SCAN"}, "the_hole's_capture_is": {"inverted": "HSE06, DD-r²SCAN, HISS and r²SCAN"}, "range_of_λ_among_the_hybrids_as_percent_of_its_mean": 12}, "atoms_in_HSE06": {"orbital_that_takes_the_carrier": "By Löwdin's projections at x = 0.4 and one k-point, which can make like atoms differ, it has 53% on S1 (mostly p), 26% on O2 (mostly p) and 7% on Si3 (mostly p), and 1% on the half of the atoms that is furthest from the defect.", "bonds_and_near_distances_that_change_most_Å_from_-2_to_-3": ["O2–S1 1.677 → 2.327", "O3–O2 2.987 → 3.237", "O3–S1 2.882 → 3.058", "Si3–S1 2.180 → 2.054", "Si4–O2 1.642 → 1.560", "Si4–O5 1.613 → 1.651", "O4–Si4 1.610 → 1.645", "Si2–O1 1.839 → 1.812"], "shortest_distances_between_a_vacancy's_neighbours_Å": ["O–S 1.68 → 2.33 (2.64 in the perfect crystal)", "O–S 2.88 → 3.06 (2.65 in the perfect crystal)", "O–O 2.99 → 3.24 (2.62 in the perfect crystal)"], "columns": "atom | place at x = 0, in Å from the defect's middle | move to x = 1, in Å | moments at x = 0 and 1, in μB | Bader charges likewise", "nearest_atoms": ["O1 | 1.85 0.05 -0.14 | 0.02 0.10 0.03 | 0.00 0.00 | -1.64 -1.64", "S1 | -1.31 -0.72 0.40 | -0.15 0.12 0.17 | 0.00 0.56 | -0.09 -0.85", "O2 | -1.25 -1.02 -1.25 | 0.10 0.16 -0.47 | 0.00 0.25 | -1.41 -1.42", "Si1 | 1.91 -0.18 1.44 | -0.01 0.02 0.01 | 0.00 0.00 | 3.31 3.31", "Si2 | 3.68 0.11 -0.28 | -0.01 0.02 0.02 | 0.00 0.00 | 3.33 3.33", "O3 | -1.89 1.86 -0.75 | 0.15 0.31 0.03 | 0.00 0.01 | -1.60 -1.60", "Si3 | -3.28 -0.16 1.15 | -0.05 0.04 0.14 | 0.00 0.07 | 3.19 3.19", "Si4 | -0.15 -1.96 -2.01 | 0.02 0.02 -0.16 | 0.00 0.02 | 3.34 3.31", "O4 | 0.83 -2.68 -0.96 | 0.01 0.06 -0.08 | 0.00 0.00 | -1.67 -1.68", "O5 | 0.73 -1.21 -3.13 | 0.17 -0.23 -0.23 | 0.00 0.01 | -1.68 -1.68"]}, "curves_in_HSE06": {"columns": "x | Q in u½Å | the cell's energy in eV above its own minimum, of S_O–v_Si(-2) | of S_O–v_Si(-3). Brackets mark a point that the curve leaves out, as one charge's electrons are changing their state there or before it, and a dash one that wasn't obtained.", "points": ["-0.53 | -2.66 | 2.657 | –", "-0.42 | -2.10 | 1.447 | –", "-0.30 | -1.49 | 0.636 | –", "-0.19 | -0.94 | 0.228 | (2.948)", "0.00 | 0.00 | 0.000 | 2.102", "0.20 | 1.01 | 0.176 | 1.261", "0.40 | 2.02 | 0.586 | 0.657", "0.60 | 3.02 | 1.103 | 0.270", "0.80 | 4.03 | 1.653 | 0.062", "1.00 | 5.04 | 2.198 | 0.000", "1.29 | 6.52 | 2.989 | 0.117", "1.67 | 8.44 | 4.056 | 0.581", "2.06 | 10.37 | (5.314) | 1.418", "2.43 | 12.23 | (6.828) | 2.642"]}, "host_crystal": {"primitive_cell_Å": ["4.9192 0.0000 0.0000", "-2.4596 4.2602 0.0000", "0.0000 0.0000 5.4160"], "supercell_matrix": [[-2, 1, 0], [-2, -3, 0], [2, 1, 2]], "nearest_image_Å": 13, "means_over_directions_in_r²SCAN": {"optical_permittivity": 2.4, "static_permittivity": 4.5, "mean_longitudinal_optical_phonon_meV": 124}, "masses_of_one_band_and_valley_in_HSE06": {"electron": {"density_of_states": 0.49, "harmonic_mean": 0.49}, "hole": {"density_of_states": 4.2, "harmonic_mean": 3.0}}}, "notes_on_the_results": {"notes_with_values_in_HSE06_unless_they_name_another_method": ["This S_O–v_Si(-2) lies 0.55 eV above the lowest that was found at that charge, and so is metastable. The level between the two charges' lowest states is at 7.33 eV from the valence band's edge.", "At the other charge's structure S_O–v_Si(-2) has a lower electronic state than the one whose values are given: by 0.23 eV in HSE06 (net spin 0 μB), 0.56 eV in DD-r²SCAN (net spin 2 μB), 0.35 eV in HISS (net spin 2 μB) and 0.26 eV in r²SCAN (net spin 2 μB).", "S_O–v_Si(-3) is never the lowest charge (a negative U), by at least 0.41 eV: -2 and -4 are equal at 6.91 eV from the valence band's edge.", "In HSE06, DD-r²SCAN, HISS and r²SCAN the charge correction of S_O–v_Si(-3) is large or fits poorly, so the level is less sure.", "In HSE06 and r²SCAN the level stops moving along the line before it reaches the valence band. An excited state, which an extended curve may follow, or other motions could still take it there, so this doesn't show that holes are captured slowly.", "A level that involves a strongly relaxed state can depend on the cell. "]}, "run_times": ["HSE06 relaxation and search for lower electronic states in our DFT code, 4 runs (143 atoms): 21 to 33 s each on one H100.", "HSE06 in our DFT code: both charges' relaxations, the points of both curves, and the searches for lower electronic states (143 atoms): 158 s on one H100.", "HSE06 relaxation of the perfect supercell, and band edges in the primitive cell, in our DFT code (144 atoms): 15 s on one H200.", "HSE06 electron–phonon couplings with the band edges in our DFT code (143 atoms): 119 s on one H100.", "DD-r²SCAN in our DFT code: both charges' relaxations, the points of both curves, and the searches for lower electronic states (143 atoms): 236 s on one H100.", "DD-r²SCAN relaxation of the perfect supercell, and band edges in the primitive cell, in our DFT code (144 atoms): 14 s on one H200.", "HISS in our DFT code: both charges' relaxations, the points of both curves, and the searches for lower electronic states (143 atoms): 216 s on one H100.", "HISS relaxation of the perfect supercell, and band edges in the primitive cell, in our DFT code (144 atoms): 24 s on one H200.", "r²SCAN in our DFT code: both charges' relaxations, the points of both curves, and the searches for lower electronic states (143 atoms): 602 s on 32 vCPUs (Intel Xeon 6975P-C).", "r²SCAN relaxation of the perfect supercell, and band edges in the primitive cell, in our DFT code (144 atoms): 10 s on 32 vCPUs (AMD EPYC)."]}